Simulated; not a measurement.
{"material": "amorphous Al₀.₇Si₀.₃O₀.₆₆N₀.₆₆ on GaN", "family": "amorphous insulators on GaN and silicon carbide", "design": {"channel": "GaN", "host": "Al", "guest": "Si", "share": 0.3, "nitrogen": 0.5}, "what": "one cell of amorphous Al₀.₇Si₀.₃O₀.₆₆N₀.₆₆", "formula": "Al39N37O37Si17", "method": "Quenched from the melt with the learned potential PET-MAD, which also gave the vibrations, and relaxed with its cell in r²SCAN (our DFT code). The gap with vibrations is from one snapshot, so its difference from the gap at rest is noisy. A gap is at Γ. It passes over one filled level for every 20 anions, and up to as many empty ones that are spread over fewer than ten atoms. Our DFT code is version 0.2.0, and VASP is version 6.6.1, in our patched build r10. PET-MAD gives forces in two ways, as the gradient of its energy and by a quicker direct prediction, which needn't agree with it. This cell was quenched with the gradient, and the glasses in the method's own check against measurements with the direct forces. The optical permittivity is from r²SCAN in VASP.", "check_against_measurements": {"summary": "Barriers for holes were compared with 18 photoemission values from three groups, mostly of simple oxides on GaN. A change of insulator within one group's values was 0.63 eV off, against 1.03 eV for predicting no change, but among the metal oxides alone it was hardly better than predicting no change. Barriers for electrons failed the same check (1.6 eV off, no better than no change), and oxynitrides, the interface's own dipole and the other properties are unchecked.", "properties": {"barrier for holes": {"bar": "missed, with an error in a change of 0.63 eV, where 0.5 was allowed and predicting no change gives 1.03", "least_change_taken_as_resolved": "0.65 eV"}}, "failed": {"barrier for electrons": "an error in a change of 1.63 eV, against a bar of 0.50 and 1.60 for predicting no change"}}, "known_limit": "Against 12 measured cases on GaN and SiC, ten of this method's conduction edges were within about 0.8 eV, as often high as low. MgO's was about 3 eV too low, and that of an oxide of Al and Ti 1.5 eV too high. So a change in the barrier for electrons between insulators was no better than predicting none.", "caveats": ["By our own rule, a cell is partly crystallised if its cations' strongest Bragg peak is over half a perfect crystal's. Glassy ones have 0.15 to 0.4 of it, and some lie between.", "The hybrid's gaps of these glasses can miss those of real films by about 2 eV either way. Silica's is 9.9 eV against a measured 8.9 (Afanas'ev and Stesmans, 2000), and MgO's barriers on GaN are 2.3 eV for holes and 0.1 for electrons, against a measured 1.2 and 2.8 (Supardan and colleagues, 2019)."], "quench_ps": 13.8, "partly_crystallised": false, "density_g_cm3": 2.779, "optical_permittivity_zz": 3.217, "gap_ev": {"r2scan": 3.235, "hse06": 4.124, "dielectric_dependent_pbe0": 5.391, "dielectric_dependent_pbe0_with_vibrations": 5.106}, "cations": {"Al": {"anions_around": 4.077, "median_bond_angstrom": 1.848}, "Si": {"anions_around": 3.941, "median_bond_angstrom": 1.703}}, "largest_force_left_ev_angstrom": 0.035, "structure_from_learned_potential": {"lattice_angstrom": [[11.662, 0.0, 0.0], [0.0, 11.662, 0.0], [0.0, 0.0, 11.662]], "sites_fractional": [["O", 0.6758, 0.9513, 0.1758], ["O", 0.4264, 0.1776, 0.0434], ["N", 0.4729, 0.6765, 0.8523], ["O", 0.7885, 0.1584, 0.8068], ["Al", 0.9553, 0.7268, 0.6393], ["N", 0.272, 0.883, 0.4015], ["N", 0.4262, 0.7746, 0.6465], ["Si", 0.0486, 0.1143, 0.362], ["O", 0.6007, 0.6467, 0.6393], ["Al", 0.2395, 0.0331, 0.1483], ["Si", 0.1544, 0.426, 0.1319], ["Si", 0.3984, 0.8211, 0.0959], ["Si", 0.7324, 0.58, 0.6508], ["Al", 0.3006, 0.4332, 0.5154], ["Al", 0.1141, 0.652, 0.4784], ["Al", 0.5373, 0.4171, 0.6128], ["N", 0.8379, 0.6391, 0.5671], ["N", 0.5505, 0.235, 0.8299], ["Al", 0.0544, 0.366, 0.8961], ["Al", 0.7787, 0.3498, 0.527], ["N", 0.9946, 0.9676, 0.9981], ["N", 0.8688, 0.5782, 0.0259], ["O", 0.5397, 0.348, 0.1899], ["N", 0.0827, 0.4741, 0.0143], ["Al", 0.4724, 0.2076, 0.2027], ["Al", 0.4973, 0.1737, 0.6931], ["O", 0.8589, 0.0235, 0.6115], ["Si", 0.8783, 0.5603, 0.4467], ["N", 0.5964, 0.014, 0.9367], ["O", 0.3198, 0.1181, 0.4754], ["O", 0.4808, 0.4405, 0.7619], ["Al", 0.285, 0.2356, 0.9946], ["O", 0.7736, 0.5332, 0.3621], ["O", 0.7924, 0.84, 0.9626], ["Si", 0.2577, 0.097, 0.6064], ["Al", 0.792, 0.5035, 0.9111], ["O", 0.1522, 0.1827, 0.6238], ["Al", 0.3223, 0.4393, 0.7959], ["N", 0.5964, 0.0518, 0.6898], ["N", 0.7365, 0.9711, 0.3836], ["Al", 0.3492, 0.6152, 0.1269], ["Al", 0.7543, 0.6335, 0.1091], ["O", 0.2135, 0.6669, 0.3642], ["O", 0.1645, 0.8935, 0.142], ["N", 0.3031, 0.7314, 0.0112], ["O", 0.8903, 0.3881, 0.8786], ["Al", 0.3682, 0.0051, 0.3709], ["O", 0.0696, 0.3704, 0.7385], ["Al", 0.7659, 0.7706, 0.8258], ["N", 0.5327, 0.8006, 0.0479], ["N", 0.0792, 0.09, 0.2137], ["O", 0.4214, 0.9529, 0.8241], ["Al", 0.7851, 0.8862, 0.2635], ["O", 0.4368, 0.5092, 0.5423], ["Al", 0.6573, 0.8986, 0.0306], ["O", 0.0534, 0.0409, 0.7911], ["O", 0.6741, 0.6539, 0.9801], ["Al", 0.6646, 0.1545, 0.9085], ["N", 0.6525, 0.4305, 0.9396], ["N", 0.0558, 0.6752, 0.1529], ["Al", 0.0928, 0.1975, 0.1006], ["Al", 0.9676, 0.9675, 0.6955], ["Si", 0.157, 0.9045, 0.5008], ["O", 0.6596, 0.3594, 0.4136], ["O", 0.9157, 0.155, 0.372], ["N", 0.3296, 0.1269, 0.2619], ["O", 0.0322, 0.6035, 0.7011], ["Al", 0.4381, 0.0384, 0.9698], ["Al", 0.025, 0.959, 0.1513], ["O", 0.7908, 0.734, 0.2181], ["N", 0.9277, 0.423, 0.5011], ["Al", 0.9432, 0.7266, 0.2533], ["Si", 0.5325, 0.7374, 0.7348], ["N", 0.6942, 0.4415, 0.6318], ["Si", 0.3264, 0.7592, 0.35], ["N", 0.2325, 0.9576, 0.621], ["Si", 0.568, 0.9608, 0.7965], ["Si", 0.5363, 0.6674, 0.9853], ["O", 0.7705, 0.6144, 0.7864], ["Al", 0.4629, 0.6615, 0.5466], ["Al", 0.1534, 0.7684, 0.0581], ["Al", 0.6081, 0.2215, 0.4498], ["N", 0.9114, 0.8276, 0.7593], ["O", 0.243, 0.784, 0.8011], ["N", 0.6323, 0.831, 0.7784], ["N", 0.0846, 0.7822, 0.5582], ["Si", 0.572, 0.3715, 0.8437], ["O", 0.3341, 0.3368, 0.4026], ["N", 0.2489, 0.318, 0.8687], ["N", 0.1292, 0.2381, 0.3862], ["Al", 0.8597, 0.2426, 0.9211], ["Al", 0.0405, 0.4653, 0.6253], ["O", 0.4979, 0.9384, 0.3352], ["Al", 0.6716, 0.4444, 0.2952], ["Al", 0.326, 0.876, 0.7115], ["O", 0.4321, 0.6952, 0.4111], ["N", 0.2012, 0.0957, 0.9993], ["O", 0.3512, 0.1449, 0.6985], ["Si", 0.008, 0.6005, 0.0292], ["N", 0.7419, 0.1944, 0.5351], ["Si", 0.3278, 0.6865, 0.871], ["N", 0.3599, 0.7482, 0.212], ["O", 0.9363, 0.8803, 0.2437], ["N", 0.0121, 0.2124, 0.9579], ["O", 0.5181, 0.2701, 0.5729], ["O", 0.0742, 0.4401, 0.2579], ["N", 0.2543, 0.5723, 0.8269], ["N", 0.9874, 0.6322, 0.375], ["N", 0.2103, 0.2987, 0.1198], ["Al", 0.1192, 0.5894, 0.2702], ["Al", 0.1983, 0.2804, 0.7235], ["Al", 0.8284, 0.0745, 0.4623], ["N", 0.5736, 0.1484, 0.3148], ["Al", 0.7426, 0.1097, 0.6693], ["N", 0.0665, 0.0033, 0.4523], ["N", 0.4689, 0.5566, 0.0538], ["O", 0.3741, 0.9599, 0.0867], ["O", 0.2408, 0.5292, 0.1811], ["O", 0.6753, 0.5179, 0.1679], ["N", 0.1491, 0.4911, 0.5044], ["N", 0.0529, 0.7152, 0.9365], ["O", 0.2928, 0.38, 0.6559], ["Al", 0.9483, 0.8434, 0.9201], ["Al", 0.0644, 0.3804, 0.4057], ["O", 0.749, 0.2123, 0.0148], ["Si", 0.6154, 0.0091, 0.3107], ["Al", 0.1298, 0.6642, 0.8033], ["Si", 0.0691, 0.072, 0.9264], ["Al", 0.5739, 0.4457, 0.0786], ["Si", 0.2713, 0.2166, 0.3712]]}, "structure_after_r2scan": {"lattice_angstrom": [[11.577, -0.037, 0.099], [-0.037, 11.828, -0.159], [0.099, -0.159, 11.522]], "sites_fractional": [["O", 0.6796, 0.9497, 0.1747], ["O", 0.4247, 0.1764, 0.0419], ["N", 0.4753, 0.675, 0.8493], ["O", 0.7874, 0.1619, 0.8113], ["Al", 0.9526, 0.7269, 0.6371], ["N", 0.274, 0.8824, 0.4022], ["N", 0.4269, 0.7727, 0.6447], ["Si", 0.0505, 0.1146, 0.3652], ["O", 0.6021, 0.6466, 0.6355], ["Al", 0.2376, 0.0347, 0.1459], ["Si", 0.155, 0.4265, 0.1306], ["Si", 0.3969, 0.8219, 0.0942], ["Si", 0.7313, 0.5789, 0.6515], ["Al", 0.3021, 0.4323, 0.5128], ["Al", 0.1168, 0.6508, 0.4833], ["Al", 0.5362, 0.4154, 0.6099], ["N", 0.8356, 0.6373, 0.5652], ["N", 0.5506, 0.2377, 0.8323], ["Al", 0.0565, 0.3653, 0.8975], ["Al", 0.78, 0.3487, 0.528], ["N", 0.9901, 0.9703, 0.9995], ["N", 0.8691, 0.5779, 0.0328], ["O", 0.5427, 0.3481, 0.1921], ["N", 0.0846, 0.4763, 0.0144], ["Al", 0.4736, 0.2075, 0.2029], ["Al", 0.4989, 0.1735, 0.6942], ["O", 0.859, 0.024, 0.6117], ["Si", 0.8793, 0.5564, 0.4445], ["N", 0.5964, 0.0157, 0.9377], ["O", 0.3183, 0.1168, 0.4759], ["O", 0.4799, 0.438, 0.7624], ["Al", 0.2842, 0.2358, 0.9904], ["O", 0.7783, 0.5229, 0.3569], ["O", 0.7905, 0.839, 0.9622], ["Si", 0.2582, 0.0944, 0.61], ["Al", 0.7921, 0.5058, 0.9145], ["O", 0.151, 0.1779, 0.628], ["Al", 0.3207, 0.4392, 0.7957], ["N", 0.5979, 0.0526, 0.6895], ["N", 0.7334, 0.9723, 0.3853], ["Al", 0.3461, 0.6181, 0.1234], ["Al", 0.7511, 0.6324, 0.117], ["O", 0.2167, 0.6668, 0.3676], ["O", 0.1624, 0.8962, 0.1389], ["N", 0.303, 0.7305, 0.0083], ["O", 0.8906, 0.389, 0.8828], ["Al", 0.3666, 0.0053, 0.3677], ["O", 0.0688, 0.3735, 0.7368], ["Al", 0.7664, 0.7731, 0.822], ["N", 0.5321, 0.8008, 0.0454], ["N", 0.0814, 0.0912, 0.2146], ["O", 0.4214, 0.9529, 0.8232], ["Al", 0.7838, 0.8834, 0.2657], ["O", 0.4391, 0.5082, 0.5389], ["Al", 0.656, 0.8991, 0.028], ["O", 0.0494, 0.0394, 0.7905], ["O", 0.6751, 0.6513, 0.9857], ["Al", 0.6613, 0.1583, 0.9139], ["N", 0.6533, 0.4314, 0.9397], ["N", 0.0595, 0.6758, 0.1561], ["Al", 0.0932, 0.198, 0.1023], ["Al", 0.9694, 0.9644, 0.6894], ["Si", 0.1572, 0.9049, 0.5009], ["O", 0.6619, 0.3561, 0.4145], ["O", 0.9165, 0.1522, 0.3737], ["N", 0.3299, 0.1253, 0.2607], ["O", 0.0324, 0.6061, 0.6951], ["Al", 0.436, 0.037, 0.9689], ["Al", 0.0228, 0.961, 0.1528], ["O", 0.7907, 0.7323, 0.2277], ["N", 0.9291, 0.4231, 0.5007], ["Al", 0.9452, 0.7276, 0.2588], ["Si", 0.5332, 0.7384, 0.7324], ["N", 0.6934, 0.441, 0.6355], ["Si", 0.3293, 0.759, 0.3511], ["N", 0.2326, 0.9569, 0.6235], ["Si", 0.5696, 0.9622, 0.7948], ["Si", 0.5371, 0.6659, 0.9845], ["O", 0.7698, 0.6168, 0.7874], ["Al", 0.4657, 0.6589, 0.5428], ["Al", 0.1534, 0.7685, 0.0594], ["Al", 0.6106, 0.2198, 0.4495], ["N", 0.9107, 0.8286, 0.7578], ["O", 0.2429, 0.7817, 0.799], ["N", 0.6326, 0.8332, 0.776], ["N", 0.0825, 0.7855, 0.5577], ["Si", 0.5752, 0.3726, 0.8406], ["O", 0.3399, 0.3327, 0.4011], ["N", 0.2441, 0.3207, 0.8683], ["N", 0.1302, 0.239, 0.3903], ["Al", 0.8573, 0.2473, 0.9268], ["Al", 0.0406, 0.4656, 0.6245], ["O", 0.4969, 0.9408, 0.3284], ["Al", 0.6697, 0.4358, 0.2924], ["Al", 0.3258, 0.8748, 0.7105], ["O", 0.4367, 0.6953, 0.4072], ["N", 0.1988, 0.0976, 0.9974], ["O", 0.3524, 0.1438, 0.7012], ["Si", 0.0089, 0.601, 0.0316], ["N", 0.7434, 0.1954, 0.5376], ["Si", 0.329, 0.6854, 0.8656], ["N", 0.3561, 0.7505, 0.21], ["O", 0.9365, 0.8789, 0.2453], ["N", 0.0098, 0.2134, 0.961], ["O", 0.5182, 0.2682, 0.5737], ["O", 0.073, 0.4406, 0.2578], ["N", 0.2534, 0.5731, 0.8196], ["N", 0.9897, 0.6315, 0.3774], ["N", 0.2099, 0.3001, 0.1194], ["Al", 0.1203, 0.5895, 0.2721], ["Al", 0.1961, 0.2827, 0.7207], ["Al", 0.8275, 0.0738, 0.4635], ["N", 0.5769, 0.1483, 0.3107], ["Al", 0.7447, 0.1125, 0.6719], ["N", 0.0692, 0.0045, 0.4534], ["N", 0.4661, 0.5561, 0.0499], ["O", 0.3721, 0.9588, 0.0843], ["O", 0.2418, 0.5293, 0.181], ["O", 0.6677, 0.5209, 0.1733], ["N", 0.1517, 0.4911, 0.503], ["N", 0.0506, 0.7157, 0.9377], ["O", 0.2937, 0.3781, 0.6526], ["Al", 0.9477, 0.8446, 0.9204], ["Al", 0.0667, 0.3805, 0.4037], ["O", 0.7445, 0.2177, 0.0221], ["Si", 0.6165, 0.0104, 0.3076], ["Al", 0.129, 0.6651, 0.8013], ["Si", 0.0642, 0.0729, 0.9268], ["Al", 0.5703, 0.4479, 0.0799], ["Si", 0.2727, 0.2145, 0.373]]}, "run_times": ["r²SCAN and HSE06 on the channel's crystal in our DFT code (4 atoms): 11 s on 16 vCPUs (Intel Xeon).", "melt and quench of the insulator on the channel with PET-MAD, 10 runs (314 atoms): 701 to 1,709 s each on 16 vCPUs (AMD EPYC, Intel Xeon).", "r²SCAN relaxation of the stack in our DFT code, 10 runs (404 atoms): 307 to 1,190 s each on 16 vCPUs (AMD EPYC, Intel Xeon).", "melt, quench and vibrations of the glass with PET-MAD, on its energy's gradient, 6 runs (130 atoms): 3,216 to 4,868 s each on 4 vCPUs (AMD EPYC, Intel Xeon).", "r²SCAN relaxation of the glass in our DFT code, 6 runs (130 atoms): 76 to 202 s each on 16 vCPUs (AMD EPYC, Intel Xeon).", "levels of the glass in our DFT code, once with HSE06 and twice with dielectric-dependent PBE0, 6 runs (130 atoms): 137 to 307 s each on 16 vCPUs (AMD EPYC, Intel Xeon)."]}